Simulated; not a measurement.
{"formula": "Ba6Al4(B6O13)(B6O14)(BO3)2", "space_group": "P-1", "property": "the gap and the moments in a hybrid functional", "method": {"name": "a hybrid functional, starting from the crystal as relaxed in r²SCAN", "program": "dft", "settings": {"hybrid": "r2SCANh"}, "run_in": "r²SCANh", "as_run": ["The DFT code calculated the crystal as relaxed in r²SCAN, with no atom moved, in r²SCANh, which has 10% exact exchange at every range, with the rest of exchange and correlation from r²SCAN."], "in_general": "Bands and any moments are made self-consistent in the hybrid from the ground state's magnetic order, with atoms held and without spin–orbit coupling. The less a crystal screens, the more exact exchange it needs. In our tests against 125 nonmagnetic solids' measured gaps, HSE06 was mostly nearer where PBE0 gave under 5 eV, which averaged 0.5 too wide. PBE0 was nearer above. Beyond 6.5 eV both fell short. The DFT code gives the levels and the moments, and our own scripts find the band edges among them."}, "notes": ["The DFT code calculated the crystal as relaxed in r²SCAN, with no atom moved, in r²SCANh, which has 10% exact exchange at every range, with the rest of exchange and correlation from r²SCAN."], "structure": {"cell": {"a": 7.025, "b": 13.926, "c": 14.756, "alpha": 86.63, "beta": 89.01, "gamma": 83.52}, "sites": [["Ba", "2i", 0.0434, 0.1458, 0.243], ["Ba", "2i", 0.0521, 0.6397, 0.242], ["Ba", "2i", 0.2097, 0.9046, 0.4536], ["Ba", "2i", 0.2162, 0.4083, 0.4529], ["Ba", "2i", 0.4271, 0.8863, 0.1751], ["Ba", "2i", 0.438, 0.3908, 0.1716], ["Al", "2i", 0.0503, 0.5923, 0.9662], ["Al", "2i", 0.0616, 0.1788, 0.9576], ["Al", "2i", 0.281, 0.6422, 0.627], ["Al", "2i", 0.288, 0.1408, 0.6279], ["B", "2i", -0.0019, 0.6094, 0.7705], ["B", "2i", 0.0096, 0.1152, 0.7738], ["B", "2i", 0.1562, 0.6714, 0.4452], ["B", "2i", 0.16, 0.1696, 0.447], ["B", "2i", 0.2302, 0.3666, 0.9333], ["B", "2i", 0.2541, 0.862, 0.9246], ["B", "2i", 0.4139, 0.4459, 0.6482], ["B", "2i", 0.4189, 0.1178, 0.0348], ["B", "2i", 0.4252, 0.6256, 0.0351], ["B", "2i", 0.4273, 0.9446, 0.6485], ["B", "2i", 0.4288, 0.7238, 0.3392], ["B", "2i", 0.429, 0.227, 0.339], ["B", "2i", 0.4746, 0.373, 0.8033], ["B", "2i", 0.4972, 0.1267, 0.1995], ["O", "2i", 0.0463, 0.3658, 0.1408], ["O", "2i", 0.0475, 0.8447, 0.143], ["O", "2i", 0.07, 0.8566, 0.947], ["O", "2i", 0.0699, 0.5941, 0.4249], ["O", "2i", 0.0786, 0.0921, 0.4226], ["O", "2i", 0.0797, 0.303, 0.9643], ["O", "2i", 0.0938, 0.9489, 0.2615], ["O", "2i", 0.1087, 0.4495, 0.2709], ["O", "2i", 0.117, 0.4607, 0.9501], ["O", "2i", 0.1441, 0.655, 0.7269], ["O", "2i", 0.1655, 0.1519, 0.7315], ["O", "2i", 0.1634, 0.1963, 0.5356], ["O", "2i", 0.1719, 0.7016, 0.5319], ["O", "2i", 0.227, 0.729, 0.3738], ["O", "2i", 0.2337, 0.2309, 0.3798], ["O", "2i", 0.2873, 0.6253, 0.9725], ["O", "2i", 0.2947, 0.1172, 0.9662], ["O", "2i", 0.2919, 0.3504, 0.8413], ["O", "2i", 0.3101, 0.8588, 0.8356], ["O", "2i", 0.3425, 0.5225, 0.593], ["O", "2i", 0.3514, 0.0209, 0.5947], ["O", "2i", 0.3724, 0.1033, 0.1245], ["O", "2i", 0.3953, 0.5989, 0.1253], ["O", "2i", 0.3912, 0.8717, 0.9898], ["O", "2i", 0.3981, 0.3504, 0.9942], ["O", "2i", 0.4062, 0.2103, 0.2412], ["O", "2i", 0.4203, 0.707, 0.2416], ["O", "2i", 0.4436, 0.8539, 0.6162], ["O", "2i", 0.4511, 0.3569, 0.6123], ["O", "2i", 0.4465, 0.4587, 0.7379], ["O", "2i", 0.4863, 0.9581, 0.7353], ["O", "2i", 0.495, 0.8162, 0.3526], ["O", "2i", 0.4997, 0.6816, 0.6516]], "relaxed_in": "r²SCAN", "starting_structure": "a measured one from the Crystallography Open Database"}, "values": {"band_gap_by_r²SCANh_in_eV": 6.0}, "notes_on_the_results": {"notes": ["Band gap (r²SCANh): 6.00 eV, direct, at Γ. r²SCAN's own gap is 5.14 eV, and direct."]}, "run_times": {"this_calculation": ["r²SCANh single point with band energies (114 atoms, 3 k-points, bands at 7 k-points): 2.7 min on 32 vCPUs (AMD EPYC)."]}}